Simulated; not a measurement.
{"formula": "CaAg2PdF6", "space_group": "C2/m", "property": "orbital make-up of the electronic states", "method": {"name": "r²SCAN, with Löwdin's projections of the states", "program": "our DFT code", "known_error": "In our tests on 61 crystals, our DFT code and VASP agreed within 0.05 eV on a centre and 1 point on a share nine times in ten, but another choice of orbitals often changes a share by 10 to 60% of itself, and typically moves a centre by 0.1 eV, or by 0.3 for an early metal's d and 0.7 for a metal's p."}, "notes": ["Our DFT code projects the states on free atoms' orbitals, made orthogonal by Löwdin's method, and our own script averages over energy, so counts and shares are approximate.", "A shell's centre is the mean energy of the middle 80% of its filled states, over all its element's atoms, and its marks are the means around their 10% and 90% points. Its count includes its share of the bonds, so a formally empty shell has one too.", "What a shell has below the lowest energy that is counted, as in the 2s bands of N, O and F, is left out, so its count can be short.", "Energies are from the valence-band top, and states are counted down to −12 eV. A shell may have gaps between its marks, so its centre is a mean and needn't be a level. Weight in a distant band can pull a mark far out, and the centre too.", "The shares of the highest filled and the lowest empty state are means over any states that are degenerate with them. Those within 0.3 eV can differ, since a flatter band nearby can outweigh that state.", "The rest of the states lies in shells that aren't named, such as most elements' outer s, or in no orbital, as between the atoms. Most metals' empty p shells aren't projected on, so their neighbours' counts and shares take in part of that weight.", "The empty d shell of Ca is projected on for the shares, and not for the counts.", "The d shell of Ca is wide enough to take in part of the neighbours' states, so its weight in the filled states can be too high.", "The remaining notes are on the crystal's structure and ground state.", "r²SCAN puts Cu's and Ag's filled d levels too high, so such a compound's gap is typically 1 to 2 eV too narrow, and can close."], "values": {"filled_shells": {"Ag 4d": {"electrons_per_atom": 9.9, "centre_eV": -1.18, "lower_mark_eV": -2.8, "upper_mark_eV": -0.5}, "Pd 4d": {"electrons_per_atom": 8.4, "centre_eV": -2.11, "lower_mark_eV": -6.1, "upper_mark_eV": -0.6}, "F 2p": {"electrons_per_atom": 5.7, "centre_eV": -4.15, "lower_mark_eV": -5.9, "upper_mark_eV": -1.8}}, "shares_within_0.3_eV_of_the_valence_band_top_percent": {"Ag 4d": 53, "Pd 4d": 26, "F 2p": 17, "the rest": 3}, "shares_within_0.3_eV_of_the_conduction_band_bottom_percent": {"Pd 4d": 60, "F 2p": 32, "Ag 4d": 1, "Ca 3d": 1, "the rest": 6}, "shares_of_the_highest_filled_state_percent": {"Ag 4d": 54, "Pd 4d": 23, "F 2p": 21, "the rest": 3}, "shares_of_the_lowest_empty_state_percent": {"Pd 4d": 60, "F 2p": 31, "Ag 4d": 1, "the rest": 8}}, "structure": {"cell": {"a": 11.314, "b": 6.111, "c": 4.307, "beta": 101.25}, "sites": [["Ag", "4i", 0.2783, 0, 0.7938], ["Ca", "2a", 0, 0, 0], ["Pd", "2d", 0, 0.5, 0.5], ["F", "4i", 0.1857, 0, 0.2806], ["F", "8j", 0.088, 0.2749, 0.7771]], "relaxed_in": "r²SCAN", "starting_structure": "a calculated one from the Alexandria database"}, "ground_state": {"method": "r²SCAN", "program": "our DFT code", "energy_above_hull_meV_per_atom": 72, "magnetic_order": "none"}, "run_times": {"this_property": ["Our DFT code, r²SCAN single point with density of states, 2 runs (10 atoms, 150 k-points, 1,573-point k-mesh for the density of states): 22 to 23 s each on 16 vCPUs (AMD EPYC).", "Of these, the runs added for the analysis of the shells (methods run: r²SCAN) used 6.1 vCPU-minutes.", "Of these, the runs added for the analysis of the band edges (methods run: r²SCAN) used 5.9 vCPU-minutes.", "A calculation may also rest on runs that weren't added for it."]}}